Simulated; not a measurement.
{"formula": "AgAu6Ga2", "space_group": "Amm2", "property": "Mössbauer parameters", "of": {"nucleus": "197Au"}, "method": {"name": "r²SCAN", "program": "dft", "known_error": "Those of linear gold(I) were 11 to 38% too small, and those of square-planar gold(III) up to 1.9 mm/s off, most of all where the measured one is near zero."}, "notes": ["Spin–orbit coupling is left out, which can move the gradients at and beside Au. In our tests it moved some heavy elements' by next to nothing, and Bi's in Bi₂Se₃ by over half."], "caution": "Some of these results are doubtful; see the notes after them.", "values": {"sites": {"Au1": {"isomer_shift_mm_per_s": null, "quadrupole_splitting_mm_per_s": 1.5, "Vzz_1e21_V_per_m2": 14.0, "asymmetry": 0.17, "Vzz_axis": "along b"}, "Au2": {"isomer_shift_mm_per_s": null, "quadrupole_splitting_mm_per_s": 0.62, "Vzz_1e21_V_per_m2": 5.8, "asymmetry": 0.22, "Vzz_axis": "along b"}, "Au3": {"isomer_shift_mm_per_s": null, "quadrupole_splitting_mm_per_s": 1.4, "Vzz_1e21_V_per_m2": 12.4, "asymmetry": 0.61, "Vzz_axis": "along c"}, "Au4": {"isomer_shift_mm_per_s": null, "quadrupole_splitting_mm_per_s": 1.35, "Vzz_1e21_V_per_m2": 12.2, "asymmetry": 0.55, "Vzz_axis": "at 44° to its shortest bond (to Ga)"}}}, "structure": {"cell": {"a": 2.978, "b": 11.921, "c": 8.859}, "sites": [["Ag", "2a", 0, 0, 0], ["Au", "2a", 0, 0, 0.4469], ["Au", "2b", 0.5, 0, 0.7217], ["Au", "4d", 0, 0.1956, 0.8339], ["Au", "4e", 0.5, 0.1219, 0.2135], ["Ga", "4e", 0.5, 0.1928, 0.5435]], "relaxed_in": "r²SCAN", "starting_structure": "a calculated one from the Alexandria database"}, "ground_state": {"method": "r²SCAN", "program": "dft", "energy_above_hull_meV_per_atom": 85, "magnetic_order": "none"}, "notes_on_the_results": {"notes": ["The parameters are for atoms at rest. Velocities are for the γ ray of 77.3 keV. The splitting has the sign of eQVzz, for the ground level's tabulated quadrupole moment Q of +547 mb (Stone, IAEA, INDC(NDS)-0833, 2021). A site's number counts its element's sites in the structure's order.", "At Au1 the isomer shift comes out as +0.09 mm/s.", "At Au2 the isomer shift comes out as −0.21 mm/s.", "At Au2, a coarser mesh of k-points changes the quadrupole splitting by 0.06 mm/s.", "At Au3 the isomer shift comes out as +0.66 mm/s.", "At Au4 the isomer shift comes out as +0.33 mm/s.", "By Löwdin's projections in the DFT code, Au1's d orbitals hold 9.70 electrons, and dxy + dx²−y² − (dxz + dyz)/2 − dz² is +0.04, with z along the axis of Vzz; Au3's d orbitals hold 9.70 electrons, and dxy + dx²−y² − (dxz + dyz)/2 − dz² is +0.03, with z along the axis of Vzz; Au4's d orbitals hold 9.74 electrons, and dxy + dx²−y² − (dxz + dyz)/2 − dz² is +0.01, with z along the axis of Vzz. These counts move charge from anions to cations, so they compare only between sites with like neighbours, and to about 0.03 electron. A positive imbalance makes Vzz more positive, but uneven p orbitals, which aren't counted, often outweigh it.", "The isomer shift is against a source in Pt, from the density at the nucleus by a straight line that is fitted to the measured shifts of 12 sites. It misses those by nearly a fifth of their range, so the shift isn't given as a value."]}, "run_times": {"this_property": ["r²SCAN single point with electric field gradients (9 atoms, 2,688 k-points): 45 s on 16 vCPUs (Intel Xeon).", "r²SCAN single point with electric field gradients on a coarser k-mesh as a check (9 atoms, 1,176 k-points): 74 s on 4 vCPUs (Intel Xeon).", "r²SCAN single point (9 atoms, 528 k-points): 2.0 min on 4 vCPUs (Intel Xeon).", "Together these used 25 vCPU-minutes."]}}